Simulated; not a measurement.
{"formula": "BaLaAuTeSe2", "space_group": "Cmcm", "property": "point defect", "of": {"defect": "Te vacancy"}, "method": {"name": "HSE06 supercell at one k-point, with the atoms held where r²SCAN+rVV10 left them after a search in PBEsol, and corrected for its size", "program": "VASP 6.6.1, with our DFT code for the band gap and the permittivities, and pydefect 0.10.1 for the correction", "known_error": "Seven anion vacancies' levels were 0.5 eV from measured ones on average."}, "notes": ["Charges from +2 to 0 were calculated, in a supercell of 48 atoms whose images lie 9.8 Å apart. There, at one mean-value k-point, away from Γ, VASP relaxed seven defect structures with PBEsol, and then, with r²SCAN+rVV10, the best at each charge that the defect held. A relaxation stops, often at its first step in the second functional, once it is predicted to gain under 4 meV more in the first or 8 meV in the second, and that gain is counted. One that runs out of steps may have up to 50 meV left. The size correction (after Kumagai and Oba) uses a static permittivity of 12.3 to 19.6 by axis.", "Only the nearest neighbours are listed, so longer bonds may be left out.", "The remaining notes are on the crystal's structure and ground state.", "The gap in r²SCAN+rVV10 is typically 20 to 30% too narrow, by our tests."], "caution": "Some of these results are doubtful; see the notes after them.", "structure": {"cell": {"a": 4.371, "b": 14.642, "c": 11.563}, "sites": [["Ba", "4c", 0, 0.2272, 0.25], ["La", "4a", 0, 0, 0], ["Au", "4c", 0, 0.5272, 0.25], ["Te", "4c", 0, 0.9084, 0.25], ["Se", "8f", 0, 0.3656, 0.5664]], "relaxed_in": "r²SCAN+rVV10", "starting_structure": "a calculated one from the Open Quantum Materials Database"}, "values": {"host_band_gap_eV": 1.76, "stable_charges": [2, 0], "further_charges_may_be_stable": true, "transition_levels": [{"charges": "+2/0", "above_valence_band_eV": 0.32, "below_conduction_band_eV": 1.44}]}, "ground_state": {"method": "r²SCAN+rVV10", "program": "our DFT code", "energy_above_hull_meV_per_atom": 62, "magnetic_order": "none"}, "notes_on_the_results": {"notes": ["VASP then ran HSE06 on three of the defect's structures and on the perfect cell, with the atoms held. Those are the states that were stable in r²SCAN or might become so, and the hybrid hasn't tested any other charge. The valence-band top is the perfect cell's highest level, moved by r²SCAN's step from its k-point to the true top, and the gap of 1.8 eV is HSE06's by our DFT code. These values leave out spin–orbit coupling, which narrows the ground state's gap by 0.08 eV.", "As the Fermi level rises through the gap, the defect's charge goes from +2 to 0. (+2/0) lies 0.32 eV above the valence-band top and 1.44 eV below the conduction-band bottom. It takes more than one electron at once (negative U), and there the charge +1 lies 0.38 eV higher. No negative state was found to be stable in the gap.", "Counting from the valence-band top, the study from r²SCAN+rVV10's energies, in the same gap, has (+2/0) at 0.10 eV.", "At a charge of +2, its 2 nearest Au (at first 2.79 Å away) move about 0.3 Å outwards, and its 2 nearest La (at first 3.19 Å away) move about 0.15 Å outwards. At a charge of 0, one Au atom nearby moves 1.0 Å towards the site, and then has 1 Au at 2.76 Å, 1 Te at 2.97 Å, 2 Se at 3.00 Å, 2 La at 3.17 Å and 1 Ba at 3.71 Å, while one other Au atom moves 0.9 Å towards the site.", "Much of the conduction-band bottom lies on La, whose 4f levels r²SCAN+rVV10 misplaces, so the defect's levels are less sure than usual. No run was made at a negative charge, since the search stops where PBEsol shows no level of the defect's own for more electrons, so such a state isn't ruled out."]}, "run_times": {"this_property": ["Our DFT code, r²SCAN single point, 2 runs (12 atoms): 12 s (24 k-points) and 22 s (120 k-points) on 4 vCPUs (AMD EPYC).", "Our DFT code, r²SCAN single point with band energies (12 atoms, 24 k-points, bands at 57 k-points): 11 s on 16 vCPUs (AMD EPYC).", "Our DFT code, r²SCAN single point with band energies (12 atoms, 24 k-points, bands at 12 k-points): 21 s on 4 vCPUs (AMD EPYC).", "Our DFT code, HSE06 single point with band energies (12 atoms, 48 k-points, bands at 1 k-point): 3.9 min on 16 vCPUs (AMD EPYC).", "Our DFT code, r²SCAN single point with band energies (12 atoms, 81 k-points, bands at 4 k-points): 19 s on 4 vCPUs (AMD EPYC).", "Our DFT code, r²SCAN DFPT Γ-point phonons, permittivity and Born charges with their ground state (12 atoms, 80 k-points, further k-points of its own for the field's response): 1.8 min on 16 vCPUs (AMD EPYC).", "pydefect, finite-size charge corrections, 9 runs: 2 to 3 s each on 4 vCPUs, summing to 22 s.", "Its runs, timed or not, include those on the perfect crystal, and the semilocal search for the defect's structures."]}}